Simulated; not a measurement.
{"formula": "NiF3", "space_group": "R-3", "property": "orbital make-up of the electronic states", "method": {"name": "r²SCAN+U (U = 2.4 eV on Ni), with Löwdin's projections of the states", "program": "our DFT code", "known_error": "In our tests on eleven compounds of Cr to Ni, VASP's U, which acts on other orbitals than our DFT code's, gave the d states 1 to 9 points more of the valence edge, in one made the lowest empty state another band's, and moved the d states' centre up by up to 0.4 eV and the anion's p down by up to 0.6 in the five where those were compared, while another choice of orbitals often changes a share by 10 to 60% of itself."}, "notes": ["Our DFT code projects the states on free atoms' orbitals, made orthogonal by Löwdin's method, and our own script averages over energy, so counts and shares are approximate.", "A shell's centre is the mean energy of the middle 80% of its filled states, over all its element's atoms, and its marks are the means around their 10% and 90% points. Its count includes its share of the bonds, so a formally empty shell has one too.", "What a shell has below the lowest energy that is counted, as in the 2s bands of N, O and F, is left out, so its count can be short.", "Energies are from the valence-band top, and states are counted down to −12 eV. A shell may have gaps between its marks, so its centre is a mean and needn't be a level. Weight in a distant band can pull a mark far out, and the centre too.", "The U lowers the filled states of the shell that it acts on and raises the empty ones, so these figures depend on its size.", "The shares of the highest filled and the lowest empty state are means over any states that are degenerate with them. Those within 0.3 eV can differ, since a flatter band nearby can outweigh that state.", "The rest of the states lies in shells that aren't named, such as most elements' outer s, or in no orbital, as between the atoms. Most metals' empty p shells aren't projected on, so their neighbours' counts and shares take in part of that weight.", "The remaining notes are on the crystal's structure and ground state.", "In our tests on five chlorides and bromides, the gap in r²SCAN with a U was up to 1.5 eV too narrow. We have tested no fluoride, whose gap may be several eV too narrow.", "r²SCAN+U can choose the wrong magnetic order, or give one to a crystal that really has none."], "values": {"filled_shells": {"Ni 3d": {"electrons_per_atom": 7.9, "centre_eV": -2.87, "lower_mark_eV": -5.5, "upper_mark_eV": -0.3}, "F 2p": {"electrons_per_atom": 5.6, "centre_eV": -2.67, "lower_mark_eV": -5.4, "upper_mark_eV": -0.8}}, "shares_within_0.3_eV_of_the_valence_band_top_percent": {"Ni 3d": 55, "F 2p": 44, "the rest": 1}, "shares_within_0.3_eV_of_the_conduction_band_bottom_percent": {"Ni 3d": 53, "F 2p": 44, "the rest": 3}, "shares_of_the_highest_filled_state_percent": {"Ni 3d": 54, "F 2p": 45}, "shares_of_the_lowest_empty_state_percent": {"Ni 3d": 54, "F 2p": 42, "the rest": 5}, "other_spins_edge_below_the_valence_band_top_eV": 0.1, "other_spins_edge_above_the_conduction_band_bottom_eV": 0.57, "top_and_bottom_have_opposite_spins": true}, "structure": {"cell": {"a": 4.778, "c": 13.001}, "sites": [["Ni", "3a", 0, 0, 0], ["Ni", "3b", 0, 0, 0.5], ["F", "18f", 0.0212, 0.3687, 0.2462]], "relaxed_in": "r²SCAN+U (U = 2.4 eV on Ni)", "starting_structure": "a calculated one from the Materials Project"}, "ground_state": {"method": "r²SCAN+U", "program": "our DFT code", "energy_above_hull_meV_per_atom": 0, "magnetic_order": "ferromagnetic"}, "run_times": {"this_property": ["Our DFT code, r²SCAN+U single point with density of states (8 atoms, 7×7×7 k-mesh, 14×14×14 k-mesh for the density of states, spin-polarised): 25 s on 16 vCPUs (AMD EPYC)."]}}